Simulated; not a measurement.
{"formula": "YMgCuP2", "space_group": "P3m1", "property": "surface energy and band edges", "of": {"face": "(1 0 -1 3)", "terminations": ["P, with Cu at 0.11 Å beneath it as cut", "Mg, with P at 0.18 Å and Y at 1.01 Å beneath it as cut"]}, "method": {"name": "r²SCAN on a slab", "program": "dft"}, "notes": ["The slab's two sides differ, so its energy and stress are their means, and any pair of numbers is in the order of the terminations.", "The slab is bare and stoichiometric. A learned potential (PET-OMat) chose its cut."], "caution": "Some of these results are doubtful; see the notes after them.", "values": {"mean_surface_energy_J_per_m2": null, "ionisation_energy_eV": null, "electron_affinity_eV": null}, "structure": {"cell": {"a": 4.022, "c": 6.752}, "sites": [["Y", "1a", 0, 0, 0], ["Mg", "1b", "1/3", "2/3", 0.3996], ["Cu", "1c", "2/3", "1/3", 0.6759], ["P", "1b", "1/3", "2/3", 0.767], ["P", "1c", "2/3", "1/3", 0.2575]], "relaxed_in": "r²SCAN", "starting_structure": "a calculated one, made by putting other elements into a structure from the Materials Project or the Crystallography Open Database and relaxing it with the learned potential PET-OMat", "slab": {"atoms": 45, "thickness_A": 17.0, "surface_cell": {"a": 4.02, "b": 12.6, "gamma": 80.8}}}, "ground_state": {"method": "r²SCAN", "program": "dft", "energy_above_hull_meV_per_atom": 0, "magnetic_order": "none"}, "notes_on_the_results": {"notes": ["As cut, the slab seems to have an electric field inside, from a polar cut or from charge that passes between its sides, and it wasn't relaxed. Another termination of this face needn't have one. Such a field tilts a slab's levels, and makes its energy depend on its thickness. So its figures are unreliable, and none is given as a value.", "The cut breaks 6.0 Cu–P (2.40 to 2.83 Å), 6.0 Mg–P (2.48 to 2.51 Å) and 4.0 Y–P (2.80 to 2.90 Å) bonds per nm², besides 10.0 Mg–Cu (2.98 Å) and 4.0 Y–Cu (3.19 Å) contacts, for the two new faces together.", "The remaining notes are on the crystal's structure and ground state.", "In r²SCAN, a gap as narrow as this crystal's is often half the real one, or less."], "on_the_method": {"known_error": "None applies, since it gives no value."}}, "run_times": {"this_property": ["The learned potential PET-OMat, first guess at the structure, which DFT may not use (5 atoms): 9 s on 4 vCPUs (AMD EPYC).", "The learned potential PET-OMat, screening and relaxations of candidate slabs, 5 runs (at most 128 atoms): from 29 s (1 face) to 3.3 min (12 faces) on 16 vCPUs, summing to 6.8 min.", "r²SCAN single point, 14 runs: from 10 s (15 atoms, 196 k-points, cell with vacuum) to 5.0 min (100 atoms, 28 k-points, cell with vacuum) on 16 vCPUs (AMD EPYC), summing to 18 min.", "r²SCAN single point, 11 runs: from 7 s (5 atoms, 245 k-points) to 99 s (5 atoms, 2,058 k-points) on 4 vCPUs (AMD EPYC), summing to 6.2 min.", "r²SCAN relaxation in a fixed cell, 2 runs (18 k-points, cell with vacuum): 20 s (30 atoms, 4 steps) and 49 s (45 atoms, 5 steps) on 16 vCPUs (AMD EPYC).", "r²SCAN single point with band energies (45 atoms, 21 k-points, bands at 21 k-points, cell with vacuum): 60 s on 16 vCPUs (AMD EPYC).", "r²SCAN single point with band energies, 2 runs (5 atoms, bands at 1 k-point): 6 s (243 k-points) and 7 s (196 k-points) on 4 vCPUs (AMD EPYC).", "HSE06 single point with band energies (5 atoms, 196 k-points, bands at 2 k-points): 18 s on 16 vCPUs (AMD EPYC).", "HSE06 single point (30 atoms, 8 k-points, cell with vacuum): 86 s on 16 vCPUs (AMD EPYC).", "Together these used 8.0 vCPU-hours.", "These runs were for 6 cuts of its faces together."]}}